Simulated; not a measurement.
{"formula": "CuBS2", "space_group": "I-42d", "property": "point defect", "of": {"defect": "B on S's site"}, "method": {"name": "HSE06 supercell at one k-point, with the atoms held where r²SCAN left them after a search in PBEsol, and corrected for its size", "program": "VASP 6.6.1, with our DFT code for the band gap and the permittivities, and pydefect 0.10.1 for the correction", "known_error": "This sort of defect wasn't checked systematically, but donors' levels deeper than 0.1 eV were 0.3 eV from measured ones on average, and anion vacancies' 0.5 eV."}, "notes": ["Charges from +1 to −3 were calculated, in a supercell of 64 atoms whose images lie 10.0 Å apart. There, at one mean-value k-point, away from Γ, VASP relaxed twelve defect structures with PBEsol, and then, with r²SCAN, the best at each charge that the defect held. A relaxation stops, often at its first step in the second functional, once it is predicted to gain under 4 meV more in the first or 8 meV in the second, and that gain is counted. One that runs out of steps may have up to 50 meV left. The size correction (after Kumagai and Oba) uses a static permittivity of 9.0 to 9.2 by axis.", "Only the nearest neighbours are listed, so longer bonds may be left out.", "The remaining notes are on the crystal's structure and ground state.", "r²SCAN puts Cu's and Ag's filled d levels too high, so such a compound's gap is typically 0.6 to 1.1 eV too narrow, and can close."], "caution": "Some of these results are doubtful; see the notes after them.", "values": {"host_band_gap_eV": 2.77, "stable_charges": [0, -1, -3], "further_charges_may_be_stable": true, "transition_levels": [{"charges": "0/-1", "above_valence_band_eV": 0.97, "below_conduction_band_eV": 1.79}, {"charges": "-1/-3", "above_valence_band_eV": 2.46, "below_conduction_band_eV": 0.31}]}, "structure": {"cell": {"a": 4.988, "c": 9.042}, "sites": [["Cu", "4a", 0, 0, 0], ["B", "4b", 0, 0, 0.5], ["S", "8d", 0.303, 0.25, 0.125]], "relaxed_in": "r²SCAN", "starting_structure": "a calculated one from the Materials Project"}, "ground_state": {"method": "r²SCAN", "program": "our DFT code", "energy_above_hull_meV_per_atom": 0, "magnetic_order": "none"}, "notes_on_the_results": {"notes": ["VASP then ran HSE06 on five of the defect's structures and on the perfect cell, with the atoms held. Those are the states that were stable in r²SCAN or might become so, and the hybrid hasn't tested any other charge. The valence-band top is the perfect cell's highest level, moved by r²SCAN's step from its k-point to the true top, and the gap of 2.8 eV is HSE06's by our DFT code.", "A charge of +1 isn't counted, since its last carriers may belong to the host, and stay near the defect only in so small a cell. But it may be a real state of the defect.", "As the Fermi level rises through the gap, the defect's charge seems to go from +1 to 0, then −1, then −3. (+1/0) isn't settled, and came out 0.05 eV above the valence-band top and 2.72 eV below the conduction-band bottom. (0/−1) lies 0.97 eV above the valence-band top and 1.79 eV below the conduction-band bottom. (−1/−3) lies 2.46 eV above the valence-band top and 0.31 eV below the conduction-band bottom. It takes more than one electron at once, but there the charge −2 lies 0.06 eV higher, so near that a negative U isn't shown.", "Counting from the valence-band top, the study from r²SCAN's energies, in the same gap, has (0/−1) at 1.15 eV; (−1/−3) at 2.49 eV. Not all of that study's levels are settled.", "At a charge of −3, it has 2 B at 1.56 Å and 2 Cu at 2.04 Å, where S had 2 B at 1.95 Å and 2 Cu at 2.26 Å, and 2 B atoms have moved 0.9 Å off their sites. At a charge of −1, it has 2 B at 1.71 Å and 2 Cu at 2.06 Å, where S had 2 B at 1.95 Å and 2 Cu at 2.26 Å, and lies 0.3 Å off the site. At a charge of 0, with one unpaired electron and 59% of the atoms' spin on one B and two Cu, it has 2 B at 1.73 Å and 2 Cu at 2.09 Å, where S had 2 B at 1.95 Å and 2 Cu at 2.26 Å, and lies 0.3 Å off the site. At a charge of +1, it has 2 B at 1.74 Å and 2 Cu at 2.08 to 2.14 Å, where S had 2 B at 1.95 Å and 2 Cu at 2.26 Å, and lies 0.3 Å off the site.", "HSE06 often makes so wide a gap too narrow, by a few tenths of an eV or, in the widest, by over 2 eV, so levels may lie further from one edge or both than is given, and one just inside the true gap may be missed."]}, "run_times": {"this_property": ["Our DFT code, r²SCAN single point (8 atoms, 75 k-points): 4 s on 4 vCPUs (AMD EPYC).", "Our DFT code, HSE06 single point with band energies (8 atoms, 75 k-points, bands at 2 k-points): 20 s on 16 vCPUs (AMD EPYC).", "Our DFT code, r²SCAN single point with band energies (8 atoms, 6×6×6 k-mesh, bands at 4 k-points): 6 s on 4 vCPUs (AMD EPYC).", "Our DFT code, r²SCAN DFPT Γ-point phonons, permittivity and Born charges with their ground state (8 atoms, 128 k-points, 128-point k-mesh for the density and further k-points of its own for the field's response): 12 s on 16 vCPUs (AMD EPYC).", "pydefect, finite-size charge corrections, 22 runs: 2 to 4 s each on 4 vCPUs (AMD EPYC), summing to 62 s.", "Its runs, timed or not, include those on the perfect crystal, and the semilocal search for the defect's structures."]}}